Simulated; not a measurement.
{"material": "amorphous SiO₂/largely crystalline HfO₂ with an oxide layer of 75% Dy and 25% Sc", "family": "dipole layers between amorphous silica and largely crystalline hafnia", "design": {"dopant": "Sc", "codopant": "Dy", "share": 75}, "added_cations_1e14_per_cm2": {"Dy": 5.44, "Sc": 1.81}, "method": "Learned potentials made this structure. NEP89 quenched the two films, and PET-MAD relaxed them, and then, with every mass set to 25 u, melted the middle of the stack at 5000 K, held it at 3200 K for 4.5 ps, cooled it to 1400 K in 9 ps and then to 100 K, and relaxed it. r²SCAN in our DFT code at 500 eV (PAW, Γ point, dipole correction) then relaxed it for up to 12 steps, towards 0.12 eV/Å. Atoms tagged 0 stayed where the potentials put them, and those tagged 2 moved as one body. The undoped stacks' and crystalline oxides' values were calculated beforehand in our DFT code, with the same PAW files. A threshold shift is the vacuum step of a blank, which is the same stack with a layer of HfO₂, less this stack's. The learned potential is poor for open 4f shells, so it melted Y in place of Dy, and only the DFT relaxation tells the two apart. There Dy is trivalent, with its 4f electrons held in the core, so their levels are left out of the gap.", "check_against_measurements": "This method missed its check: for six elements, differences between mean shifts were 0.32 V off, where 0.25 was allowed and predicting no change gives 0.44. That supports a large change's direction, and not its size. The other quantities are unchecked. Measured with Dy alone, in other stacks: about −0.25 V from a 1 nm cap, of which an unknown share reached the interface (Van Elshocht et al., Journal of Vacuum Science and Technology B 27, 209, 2009). Measured with Sc alone, in other stacks: −0.05 V for a whole film of its oxide, with fixed charge taken out (Adachi et al., ECS Transactions 11(4), 157, 2007).", "limits": "There is no silicon channel, gate metal or fixed charge, and the layer was put at the interface by hand. The potentials have no explicit long-range electrostatics. PET-MAD's energies favour large dipoles more than r²SCAN's do, so it probably exaggerates differences between layers. The slab's free faces can set its gap. The melt's height is fixed by an assumed volume for each oxide, which the added thickness mostly repeats.", "note": "This is one small glass. Its step scatters from glass to glass by 0.6 to 1.2 V, depending on the layer, so only the mean of many is a prediction. A state's shares are as our DFT code divides it among the atoms, and another division would give other shares.", "caution": "Some of these results are doubtful; see the notes after them.", "zero_of_the_shifts": "The blank only adds HfO₂ to HfO₂, which should shift nothing, yet its vacuum step lies 0.26 ± 0.05 V from that of the stack with no layer, for an unknown cause. So the zero of these shifts is unsure by about that much, and those from the blank were mostly more negative than the measured ones.", "threshold_shift_of_all_cells_V": {"mean": -0.432, "standard_error": 0.078, "cells": 127, "mean_from_the_stack_with_no_layer": -0.169}, "r2SCAN": {"vacuum_step_hafnia_less_silica_eV": -0.967, "slab_gap_eV": 3.973, "highest_filled_state_shares": {"O": 0.95, "Si": 0.0, "Hf": 0.04, "Sc": 0.0, "Dy": 0.0}, "lowest_empty_state_shares": {"O": 0.42, "Si": 0.0, "Hf": 0.53, "Sc": 0.03, "Dy": 0.01}, "threshold_shift_V": 0.171, "largest_force_left_eV_per_angstrom": 0.189, "dopants": {"Dy": {"effective_coordination_number": 4.87, "oxygen_bond_angstrom": 2.234, "share_of_its_oxygens_on_Si": 0.67, "share_of_its_oxygens_on_Hf": 0.38}, "Sc": {"effective_coordination_number": 4.39, "oxygen_bond_angstrom": 2.041, "share_of_its_oxygens_on_Si": 0.22, "share_of_its_oxygens_on_Hf": 0.89}}, "Si_O_Si_bridges": 41, "oxygens_on_one_Si": 14, "O_O_bonds": 0}, "structure_from_the_learned_potentials": {"cell_angstrom": [10.5, 10.5, 29.0], "elements": "O Si O O Si O O O Si O O O Si Si O O Si O O Si Si Si O O O O O O O Si Si O O Si O Si Si O Si O O O O O O O Si O O Si O Si O Si O Si O O O Si O O O Si O O Si Si O O O O O O Hf O O Hf O Hf O Hf O O Hf O O O O O O Hf O O Hf Hf O O Hf O Hf O O O O O O Hf Hf Hf O Hf O Hf Hf O Hf O O O O Hf O O O Hf Hf O O Hf O O O Hf O O Hf O O O Hf O O O O Sc Dy O O O Dy O O Dy Dy O O Dy Sc O O O Dy O", "tags": "11101001111001111000000001101101110011010000100011111010011010010000101122212222121121212211212111112211211111222112112211221221122212111222122111111111111111111111", "positions_angstrom": [[8.472, 7.381, 12.97], [0.73, 8.696, 10.813], [6.002, 6.189, 9.088], [5.727, 4.44, 7.301], [4.745, 8.617, 11.55], [9.86, 3.636, 5.902], [4.069, 10.345, 7.64], [7.68, 8.334, 10.655], [0.331, 1.305, 15.436], [6.996, 3.906, 9.753], [3.58, 8.86, 12.596], [3.89, 1.062, 5.298], [5.192, 7.603, 6.086], [5.682, 1.116, 11.062], [0.971, 4.992, 10.203], [3.222, 5.779, 9.11], [1.626, 6.115, 9.272], [2.062, 2.992, 5.65], [9.553, 6.292, 6.06], [6.739, 4.906, 8.459], [4.602, 10.347, 6.095], [10.162, 10.208, 6.528], [0.714, 2.523, 7.838], [4.682, 3.587, 5.214], [3.867, 2.398, 7.556], [7.511, 9.882, 13.109], [2.217, 1.927, 12.071], [0.279, 1.008, 5.73], [8.904, 2.265, 9.138], [8.59, 8.729, 9.372], [3.622, 2.554, 5.937], [10.493, 5.592, 13.233], [1.661, 9.949, 11.167], [7.462, 8.473, 12.278], [6.201, 0.14, 6.262], [4.479, 6.776, 8.929], [10.03, 7.172, 13.29], [0.555, 1.647, 10.296], [4.22, 1.172, 8.582], [3.013, 1.046, 9.647], [7.399, 4.626, 5.326], [4.439, 8.884, 5.388], [8.222, 4.952, 7.773], [5.248, 6.187, 5.291], [5.477, 1.539, 9.483], [1.017, 6.368, 7.767], [5.783, 4.693, 5.709], [9.318, 7.638, 8.395], [9.077, 6.738, 17.878], [1.258, 5.211, 14.359], [1.474, 7.625, 9.902], [1.963, 0.972, 10.831], [0.479, 8.002, 12.257], [8.778, 4.847, 6.226], [5.384, 10.04, 11.069], [7.301, 9.563, 6.765], [8.658, 9.953, 5.986], [0.503, 5.099, 15.756], [3.438, 3.188, 16.578], [10.303, 7.266, 7.151], [7.296, 1.501, 11.109], [10.142, 0.188, 8.082], [4.367, 7.405, 7.456], [8.021, 2.816, 10.379], [7.586, 9.566, 8.368], [0.325, 8.695, 6.497], [10.347, 1.604, 8.849], [0.586, 2.57, 6.222], [8.896, 3.242, 11.684], [6.732, 8.081, 6.363], [9.87, 9.332, 10.209], [4.396, 7.826, 10.179], [8.801, 9.374, 21.772], [5.301, 6.651, 21.971], [1.802, 8.125, 23.357], [5.367, 1.468, 17.817], [3.543, 1.729, 23.781], [0.048, 0.289, 22.251], [5.294, 4.122, 21.775], [0.048, 5.538, 22.258], [3.138, 8.1, 19.503], [5.304, 8.124, 23.362], [3.487, 0.544, 20.166], [1.731, 1.397, 18.254], [7.049, 0.287, 22.258], [3.461, 5.517, 20.106], [7.047, 1.727, 23.786], [6.655, 0.255, 20.08], [0.051, 9.42, 23.724], [1.799, 6.65, 21.969], [2.59, 9.736, 17.517], [10.028, 0.908, 18.228], [1.798, 1.401, 21.965], [10.348, 5.716, 20.139], [8.795, 2.874, 23.362], [3.836, 8.026, 17.51], [0.581, 8.151, 19.528], [10.436, 10.474, 16.352], [6.95, 2.708, 17.048], [5.312, 9.396, 17.413], [1.796, 2.873, 23.358], [7.054, 9.42, 23.734], [1.778, 3.822, 13.711], [6.935, 2.869, 19.772], [3.551, 6.981, 23.781], [3.724, 3.036, 19.412], [7.556, 9.188, 16.229], [5.297, 1.792, 19.836], [2.017, 9.74, 19.493], [3.815, 4.68, 18.046], [0.048, 1.726, 23.782], [3.549, 5.538, 22.256], [8.8, 6.651, 21.97], [3.43, 1.2, 16.888], [1.778, 2.614, 19.832], [8.798, 1.404, 21.969], [1.802, 6.433, 19.514], [10.188, 2.786, 19.305], [3.553, 9.423, 23.733], [0.052, 6.978, 23.785], [7.102, 2.393, 15.136], [9.109, 7.567, 19.71], [5.306, 9.372, 21.776], [5.299, 1.4, 21.972], [7.506, 5.613, 20.041], [8.802, 8.124, 23.359], [7.048, 5.536, 22.259], [0.357, 0.417, 20.108], [2.485, 6.378, 17.604], [3.548, 0.287, 22.255], [7.039, 4.169, 23.736], [1.805, 9.372, 21.772], [3.98, 8.224, 15.481], [5.295, 2.875, 23.361], [7.181, 8.001, 19.135], [8.089, 1.216, 17.838], [7.046, 9.828, 18.325], [8.79, 4.124, 21.778], [7.053, 6.977, 23.786], [1.796, 4.122, 21.775], [8.543, 3.879, 19.777], [0.041, 4.169, 23.732], [3.544, 4.172, 23.733], [5.789, 4.229, 17.63], [8.387, 4.168, 17.718], [10.492, 4.24, 17.363], [3.455, 2.273, 13.855], [0.001, 7.843, 14.675], [10.032, 1.473, 14.051], [5.072, 1.877, 12.326], [8.016, 1.595, 13.374], [10.371, 2.402, 16.576], [5.937, 7.916, 12.478], [0.576, 3.655, 11.815], [5.708, 9.464, 15.111], [2.383, 6.307, 14.192], [4.457, 0.75, 15.193], [2.302, 8.363, 14.179], [6.937, 6.03, 18.179], [1.947, 1.195, 15.218], [1.63, 4.293, 18.658], [5.047, 6.477, 17.855], [9.484, 8.455, 16.517], [9.168, 9.487, 18.533]]}, "structure_after_r2SCAN": {"cell_angstrom": [10.5, 10.5, 29.0], "elements": "O Si O O Si O O O Si O O O Si Si O O Si O O Si Si Si O O O O O O O Si Si O O Si O Si Si O Si O O O O O O O Si O O Si O Si O Si O Si O O O Si O O O Si O O Si Si O O O O O O Hf O O Hf O Hf O Hf O O Hf O O O O O O Hf O O Hf Hf O O Hf O Hf O O O O O O Hf Hf Hf O Hf O Hf Hf O Hf O O O O Hf O O O Hf Hf O O Hf O O O Hf O O Hf O O O Hf O O O O Sc Dy O O O Dy O O Dy Dy O O Dy Sc O O O Dy O", "tags": "11101001111001111000000001101101110011010000100011111010011010010000101122212222121121212211212111112211211111222112112211221221122212111222122111111111111111111111", "positions_angstrom": [[8.478, 7.158, 12.939], [0.709, 8.726, 10.673], [5.999, 6.185, 9.08], [5.727, 4.44, 7.301], [4.799, 8.635, 11.522], [9.86, 3.636, 5.902], [4.069, 10.345, 7.64], [7.75, 8.162, 10.587], [0.59, 0.795, 15.083], [7.019, 3.919, 9.76], [3.656, 8.951, 12.57], [3.89, 1.062, 5.298], [5.192, 7.603, 6.086], [5.722, 1.105, 11.024], [0.986, 5.126, 10.24], [3.229, 5.786, 9.109], [1.65, 6.204, 9.264], [2.062, 2.992, 5.65], [9.553, 6.292, 6.06], [6.739, 4.906, 8.459], [4.602, 10.347, 6.095], [10.162, 10.208, 6.528], [0.714, 2.523, 7.838], [4.682, 3.587, 5.214], [3.867, 2.398, 7.556], [7.69, 9.705, 12.988], [2.272, 1.949, 12.038], [0.279, 1.008, 5.73], [8.904, 2.268, 9.088], [8.603, 8.733, 9.344], [3.622, 2.554, 5.937], [10.572, 5.474, 13.174], [1.578, 9.943, 11.263], [7.56, 8.29, 12.192], [6.201, 0.14, 6.262], [4.479, 6.776, 8.929], [10.098, 7.048, 13.076], [0.584, 1.64, 10.276], [4.22, 1.172, 8.582], [3.025, 0.943, 9.658], [7.399, 4.626, 5.326], [4.439, 8.884, 5.388], [8.222, 4.952, 7.773], [5.248, 6.187, 5.291], [5.483, 1.549, 9.459], [1.017, 6.368, 7.767], [5.783, 4.693, 5.709], [9.318, 7.638, 8.395], [9.215, 6.379, 17.643], [1.389, 5.245, 14.282], [1.575, 7.804, 9.691], [1.971, 0.943, 10.855], [0.276, 7.691, 11.794], [8.778, 4.847, 6.226], [5.519, 10.01, 11.015], [7.301, 9.563, 6.765], [8.658, 9.953, 5.986], [0.61, 5.158, 15.686], [3.819, 2.63, 16.251], [10.303, 7.266, 7.151], [7.332, 1.504, 11.044], [10.142, 0.188, 8.082], [4.367, 7.405, 7.456], [8.067, 2.832, 10.354], [7.586, 9.566, 8.368], [0.325, 8.695, 6.497], [10.347, 1.604, 8.849], [0.586, 2.57, 6.222], [9.013, 3.192, 11.625], [6.732, 8.081, 6.363], [9.842, 9.44, 10.142], [4.428, 7.828, 10.176], [9.15, 8.875, 21.398], [5.65, 6.152, 21.598], [2.151, 7.626, 22.984], [5.835, 1.104, 17.609], [3.892, 1.231, 23.407], [0.397, -0.21, 21.877], [5.643, 3.623, 21.401], [0.397, 5.039, 21.884], [3.45, 7.616, 19.122], [5.652, 7.626, 22.988], [3.76, 0.084, 19.773], [2.094, 0.841, 17.874], [7.398, -0.212, 21.885], [3.82, 5.046, 19.722], [7.396, 1.228, 23.412], [7.011, -0.081, 19.775], [0.4, 8.922, 23.351], [2.148, 6.152, 21.596], [2.717, 9.115, 17.02], [10.326, 0.454, 17.895], [2.147, 0.902, 21.592], [10.667, 5.163, 19.757], [9.144, 2.375, 22.988], [4.148, 7.542, 17.119], [0.86, 7.651, 19.172], [10.636, 10.024, 16.044], [7.354, 2.374, 16.825], [5.351, 9.245, 17.182], [2.144, 2.374, 22.985], [7.403, 8.922, 23.361], [1.938, 3.814, 13.736], [7.502, 2.481, 19.418], [3.9, 6.482, 23.407], [4.067, 2.545, 19.068], [7.684, 8.679, 16.038], [5.792, 1.595, 19.603], [2.311, 9.23, 19.092], [4.141, 4.192, 17.692], [0.397, 1.227, 23.408], [3.898, 5.039, 21.882], [9.149, 6.152, 21.597], [3.967, 0.569, 16.773], [2.157, 2.023, 19.482], [9.147, 0.905, 21.595], [2.13, 5.94, 19.15], [10.58, 2.314, 18.937], [3.902, 8.924, 23.359], [0.401, 6.48, 23.412], [7.366, 2.135, 14.912], [9.322, 7.237, 19.442], [5.655, 8.873, 21.402], [5.648, 0.901, 21.598], [7.823, 5.227, 19.736], [9.151, 7.626, 22.985], [7.397, 5.038, 21.886], [0.701, -0.05, 19.748], [2.841, 5.876, 17.263], [3.897, -0.212, 21.882], [7.388, 3.67, 23.362], [2.154, 8.873, 21.398], [4.357, 7.842, 15.152], [5.644, 2.376, 22.987], [7.369, 7.672, 18.878], [8.418, 0.763, 17.436], [7.237, 9.485, 18.005], [9.139, 3.625, 21.404], [7.402, 6.478, 23.413], [2.145, 3.623, 21.402], [9.072, 3.617, 19.389], [0.39, 3.67, 23.358], [3.893, 3.673, 23.359], [6.146, 3.797, 17.553], [8.832, 3.771, 17.346], [10.927, 3.744, 16.986], [3.559, 2.09, 13.89], [0.147, 7.903, 14.315], [10.258, 1.06, 13.743], [5.09, 1.817, 12.289], [8.258, 1.389, 13.163], [10.784, 1.96, 16.197], [5.987, 7.893, 12.452], [0.707, 3.671, 11.783], [5.991, 9.113, 14.727], [2.383, 6.441, 14.062], [4.693, 0.332, 14.954], [2.504, 8.56, 14.306], [7.217, 5.689, 17.895], [2.169, 0.546, 14.789], [2.019, 3.775, 18.3], [5.397, 6.038, 17.279], [9.67, 8.003, 16.254], [9.405, 9.076, 18.259]]}, "notes_on_the_results": {"known_limit": "Where our DFT code holds a lanthanide's 4f shell in the core, it uses pslibrary's PAW files with an added f projector. That projector was set by agreement with VASP, so a repeat in VASP isn't wholly independent. "}, "run_times": ["melt and quench of 2 cells with the learned potential PET-MAD, 64 runs (164 atoms): 2,870 to 5,125 s each on 4 vCPUs (AMD EPYC).", "r²SCAN relaxation in our DFT code, 128 runs (164 atoms): 122 to 1,159 s each on 16 vCPUs (AMD EPYC, Intel Xeon).", "HSE06 single point in our DFT code, 4 runs (164 atoms): 461 to 818 s each on 16 vCPUs (AMD EPYC, Intel Xeon)."]}